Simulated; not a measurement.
{"material": "amorphous SiO₂/largely crystalline HfO₂ with an oxide layer of 75% Nb and 25% Be", "family": "dipole layers between amorphous silica and largely crystalline hafnia", "design": {"dopant": "Nb", "codopant": "Be", "share": 25}, "added_cations_1e14_per_cm2": {"Be": 1.81, "Nb": 5.44}, "method": "Learned potentials made this structure. NEP89 quenched the two films, and PET-MAD relaxed them, and then, with every mass set to 25 u, melted the middle of the stack at 5000 K, held it at 3200 K for 4.5 ps, cooled it to 1400 K in 9 ps and then to 100 K, and relaxed it. r²SCAN at 500 eV (PAW, Γ point, dipole correction) then relaxed it for up to 12 steps, towards 0.12 eV/Å. Atoms tagged 0 stayed where the potentials put them, and those tagged 2 moved as one body. The undoped stacks' and crystalline oxides' values were calculated beforehand in the DFT code, with the same PAW files. A threshold shift is the vacuum step of a blank, which is the same stack with a layer of HfO₂, less this stack's.", "check_against_measurements": "This method missed its check: for six elements, differences between mean shifts were 0.32 V off, where 0.25 was allowed and predicting no change gives 0.44. That supports a large change's direction, and not its size. The other quantities are unchecked. No measured shift was compared for Be. No measured shift was compared for Nb.", "limits": "There is no silicon channel, gate metal or fixed charge, and the layer was put at the interface by hand. The potentials have no explicit long-range electrostatics. PET-MAD's energies favour large dipoles more than r²SCAN's do, so it probably exaggerates differences between layers. The slab's free faces can set its gap. The melt's height is fixed by an assumed volume for each oxide, which the added thickness mostly repeats.", "note": "This is one small glass. Its step scatters from glass to glass by 0.6 to 1.2 V, depending on the layer, so only the mean of many is a prediction. A state's shares are as the DFT code divides it among the atoms, and another division would give other shares.", "zero_of_the_shifts": "The blank only adds HfO₂ to HfO₂, which should shift nothing, yet its vacuum step lies 0.26 ± 0.05 V from that of the stack with no layer, for an unknown cause. So the zero of these shifts is unsure by about that much, and those from the blank were mostly more negative than the measured ones. This layer's mean shift is negative from the blank and positive from the stack with no layer, so the calculation doesn't show which way it moves a threshold.", "threshold_shift_of_all_cells_V": {"mean": -0.161, "standard_error": 0.064, "cells": 128, "mean_from_the_stack_with_no_layer": 0.104}, "r2SCAN": {"vacuum_step_hafnia_less_silica_eV": -1.567, "slab_gap_eV": 3.356, "highest_filled_state_shares": {"O": 0.96, "Si": 0.03, "Hf": 0.0, "Nb": 0.0, "Be": 0.0}, "lowest_empty_state_shares": {"O": 0.32, "Si": 0.0, "Hf": 0.01, "Nb": 0.66, "Be": 0.0}, "threshold_shift_V": -0.255, "largest_force_left_eV_per_angstrom": 0.526, "dopants": {"Be": {"effective_coordination_number": 3.21, "oxygen_bond_angstrom": 1.586, "share_of_its_oxygens_on_Si": 0.5, "share_of_its_oxygens_on_Hf": 0.33}, "Nb": {"effective_coordination_number": 4.42, "oxygen_bond_angstrom": 1.892, "share_of_its_oxygens_on_Si": 0.24, "share_of_its_oxygens_on_Hf": 0.56}}, "Si_O_Si_bridges": 41, "oxygens_on_one_Si": 15, "O_O_bonds": 0}, "structure_from_the_learned_potentials": {"cell_angstrom": [10.5, 10.5, 29.0], "elements": "O O Si O O O O O O Si Si Si Si O O Si O Si O O O Si Si O O Si O O Si O O O O Si O Si Si O O Si O O O O O O O O Si O O O Si O O O O Si Si Si Si O Si Si O O O O O Si O O Hf O O Hf O Hf Hf O O O Hf Hf O O Hf O Hf O Hf O O O Hf O Hf O O O O O Hf O O O O O O O O O O O O O O O O Hf O O Hf Hf O O O Hf O O Hf Hf O O O Hf O O Hf Hf O Hf Hf Hf Nb O O O O Nb O O O O O O Nb Be Nb O Nb O O O Nb Be O O O", "tags": "1100100101001000111011101110101010011110011010010110010101100001001110102121212121212111222222121111122122221112111121111112112222112222122121221111111111111111111111111", "positions_angstrom": [[8.712, 3.225, 12.176], [4.15, 8.372, 9.896], [0.344, 5.976, 6.193], [9.718, 9.804, 5.381], [2.194, 2.245, 9.839], [4.152, 6.838, 7.879], [7.251, 0.693, 5.265], [9.934, 5.982, 10.988], [0.529, 8.757, 7.5], [10.228, 7.052, 18.816], [0.458, 9.596, 8.872], [3.5, 6.407, 6.452], [3.52, 2.175, 10.703], [6.832, 5.11, 6.743], [0.654, 3.058, 7.924], [5.507, 4.121, 6.611], [7.123, 10.154, 9.724], [8.231, 9.303, 10.554], [7.99, 5.643, 9.129], [6.113, 8.684, 7.885], [10.183, 2.129, 10.412], [5.358, 3.073, 9.623], [8.347, 6.203, 10.601], [4.323, 5.068, 5.996], [0.057, 7.786, 12.721], [4.016, 8.843, 13.471], [1.297, 5.651, 13.086], [5.189, 3.599, 8.119], [0.762, 2.064, 9.199], [5.562, 2.706, 5.739], [4.566, 1.66, 14.399], [8.28, 10.356, 7.469], [7.411, 1.247, 14.021], [6.818, 10.139, 8.152], [4.544, 0.043, 5.349], [10.087, 2.43, 11.999], [1.331, 4.159, 13.779], [6.249, 6.852, 16.165], [9.659, 9.323, 9.797], [5.759, 1.071, 5.902], [3.595, 9.379, 7.5], [1.899, 6.958, 10.865], [4.768, 1.546, 9.803], [9.48, 6.137, 7.122], [4.773, 2.674, 18.408], [8.721, 3.647, 7.473], [3.735, 7.748, 5.49], [0.872, 3.265, 12.483], [0.486, 8.895, 5.866], [7.864, 7.732, 10.683], [8.093, 9.944, 12.017], [1.92, 6.02, 6.67], [4.563, 8.34, 8.304], [6.834, 3.24, 10.27], [1.916, 9.595, 5.421], [4.209, 3.694, 10.644], [0.292, 7.362, 5.296], [2.717, 8.367, 10.691], [7.272, 3.78, 11.744], [8.717, 0.44, 5.997], [3.476, 9.358, 5.871], [0.119, 4.393, 5.714], [10.071, 3.192, 6.708], [0.701, 6.525, 11.862], [9.642, 1.796, 5.996], [0.574, 0.648, 8.496], [3.344, 1.408, 12.066], [1.727, 9.317, 9.855], [0.185, 5.464, 17.908], [8.234, 5.179, 7.61], [8.756, 7.685, 18.267], [5.866, 0.78, 7.499], [6.575, 6.017, 22.208], [7.945, 5.32, 17.807], [4.827, 7.131, 21.917], [6.654, 6.868, 18.258], [6.574, 4.644, 23.68], [4.832, 4.264, 19.643], [1.328, 3.354, 23.308], [6.701, 8.435, 19.683], [3.077, 4.644, 23.679], [6.53, 0.48, 20.056], [8.327, 8.604, 23.304], [4.686, 0.277, 15.974], [1.329, 9.859, 21.721], [10.031, 1.163, 13.045], [8.294, 4.338, 19.563], [10.046, 3.21, 19.885], [3.075, 6.017, 22.205], [3.076, 9.894, 23.68], [10.076, 0.771, 22.204], [10.076, 4.647, 23.681], [3.077, 2.204, 23.735], [6.577, 7.453, 23.733], [1.387, 9.525, 19.638], [1.328, 4.608, 21.724], [9.446, 4.65, 16.36], [10.034, 5.893, 20.08], [8.458, 2.9, 17.99], [6.243, 1.796, 16.344], [4.867, 5.59, 18.174], [8.325, 4.609, 21.725], [8.327, 3.353, 23.307], [8.357, 0.329, 18.18], [10.077, 2.205, 23.732], [3.076, 7.453, 23.73], [4.827, 1.882, 21.917], [10.077, 7.456, 23.732], [8.112, 8.444, 14.139], [4.892, 8.118, 18.067], [7.904, 3.872, 15.274], [8.325, 9.858, 21.72], [9.611, 6.464, 15.499], [10.115, 0.441, 20.073], [4.883, 0.25, 17.995], [3.143, 0.565, 20.008], [8.326, 7.133, 21.916], [2.885, 5.761, 19.904], [6.636, 5.748, 20.05], [6.688, 1.707, 18.372], [3.142, 8.517, 19.774], [2.948, 3.274, 19.84], [10.08, 1.639, 18.378], [6.576, 0.768, 22.207], [10.189, 8.401, 19.99], [1.313, 2.902, 18.092], [10.076, 9.897, 23.673], [1.328, 8.604, 23.304], [4.826, 9.855, 21.723], [1.328, 1.885, 21.917], [8.444, 9.46, 19.638], [1.174, 4.364, 19.568], [4.827, 4.606, 21.722], [6.577, 2.203, 23.733], [6.577, 9.894, 23.679], [4.827, 8.601, 23.306], [3.261, 1.764, 16.545], [8.326, 1.884, 21.916], [3.076, 0.768, 22.208], [3.248, 7.006, 18.314], [1.326, 7.133, 21.915], [4.94, 9.543, 19.598], [10.076, 6.019, 22.208], [4.827, 3.352, 23.306], [0.214, 0.838, 14.789], [6.253, 9.716, 15.34], [2.745, 3.761, 14.38], [1.204, 7.728, 18.31], [6.663, 3.204, 19.817], [9.806, 7.936, 14.438], [0.101, 9.444, 15.203], [5.21, 4.404, 15.245], [3.25, 6.58, 16.283], [10.038, 1.668, 16.266], [4.645, 7.36, 13.739], [1.889, 1.306, 14.567], [7.016, 10.047, 13.648], [3.081, 2.359, 14.945], [2.956, 1.827, 18.434], [6.234, 3.359, 12.901], [6.407, 2.972, 14.794], [3.538, 9.489, 14.864], [1.383, 0.377, 18.153], [2.971, 8.824, 12.241], [4.783, 6.237, 15.327], [4.349, 0.977, 13.034], [5.158, 9.996, 12.904], [7.431, 5.394, 11.662], [0.214, 4.059, 14.966]]}, "structure_after_r2SCAN": {"cell_angstrom": [10.5, 10.5, 29.0], "elements": "O O Si O O O O O O Si Si Si Si O O Si O Si O O O Si Si O O Si O O Si O O O O Si O Si Si O O Si O O O O O O O O Si O O O Si O O O O Si Si Si Si O Si Si O O O O O Si O O Hf O O Hf O Hf Hf O O O Hf Hf O O Hf O Hf O Hf O O O Hf O Hf O O O O O Hf O O O O O O O O O O O O O O O O Hf O O Hf Hf O O O Hf O O Hf Hf O O O Hf O O Hf Hf O Hf Hf Hf Nb O O O O Nb O O O O O O Nb Be Nb O Nb O O O Nb Be O O O", "tags": "1100100101001000111011101110101010011110011010010110010101100001001110102121212121212111222222121111122122221112111121111112112222112222122121221111111111111111111111111", "positions_angstrom": [[8.692, 3.176, 12.129], [4.179, 8.404, 9.893], [0.344, 5.976, 6.193], [9.718, 9.804, 5.381], [2.287, 2.213, 9.733], [4.152, 6.838, 7.879], [7.251, 0.693, 5.265], [10.007, 6.13, 10.849], [0.529, 8.757, 7.5], [10.261, 7.41, 18.756], [0.458, 9.596, 8.872], [3.5, 6.407, 6.452], [3.555, 2.246, 10.687], [6.832, 5.11, 6.743], [0.654, 3.058, 7.924], [5.507, 4.121, 6.611], [7.119, 10.205, 9.722], [8.222, 9.347, 10.545], [7.992, 5.674, 9.111], [6.113, 8.684, 7.885], [10.316, 2.187, 10.45], [5.388, 3.138, 9.63], [8.4, 6.29, 10.54], [4.323, 5.068, 5.996], [-0.052, 8.047, 12.527], [4.193, 9.199, 13.386], [1.023, 5.921, 13.219], [5.189, 3.599, 8.119], [0.817, 2.062, 9.184], [5.562, 2.706, 5.739], [4.583, 2.03, 14.347], [8.28, 10.356, 7.469], [7.417, 1.658, 13.939], [6.818, 10.139, 8.152], [4.544, 0.043, 5.349], [10.136, 2.496, 12.027], [1.208, 4.389, 13.852], [6.298, 7.221, 16.15], [9.654, 9.358, 9.796], [5.759, 1.071, 5.902], [3.595, 9.379, 7.5], [2.009, 7.04, 11.023], [4.857, 1.603, 9.879], [9.48, 6.137, 7.122], [4.804, 2.995, 18.392], [8.721, 3.647, 7.473], [3.735, 7.748, 5.49], [0.783, 3.492, 12.551], [0.486, 8.895, 5.866], [7.836, 7.783, 10.624], [8.092, 9.952, 12.024], [1.92, 6.02, 6.67], [4.563, 8.34, 8.304], [6.871, 3.365, 10.221], [1.916, 9.595, 5.421], [4.209, 3.773, 10.595], [0.292, 7.362, 5.296], [2.777, 8.458, 10.723], [7.33, 3.877, 11.69], [8.717, 0.44, 5.997], [3.476, 9.358, 5.871], [0.119, 4.393, 5.714], [10.071, 3.192, 6.708], [0.653, 6.718, 11.84], [9.642, 1.796, 5.996], [0.574, 0.648, 8.496], [3.34, 1.577, 12.091], [1.723, 9.301, 9.852], [0.175, 5.856, 17.857], [8.234, 5.179, 7.61], [8.788, 8.056, 18.227], [5.866, 0.78, 7.499], [6.622, 6.397, 22.139], [7.929, 5.688, 17.789], [4.873, 7.51, 21.848], [6.682, 7.244, 18.234], [6.621, 5.024, 23.612], [4.884, 4.614, 19.58], [1.374, 3.733, 23.24], [6.744, 8.805, 19.651], [3.124, 5.024, 23.61], [6.569, 0.851, 20.012], [8.373, 8.983, 23.235], [4.803, 0.632, 15.891], [1.376, 10.238, 21.653], [10.15, 1.19, 13.019], [8.38, 4.697, 19.497], [10.095, 3.56, 19.834], [3.122, 6.397, 22.137], [3.122, 10.274, 23.611], [10.123, 1.15, 22.135], [10.123, 5.026, 23.612], [3.123, 2.583, 23.666], [6.623, 7.833, 23.664], [1.426, 9.866, 19.592], [1.374, 4.988, 21.656], [9.352, 4.986, 16.349], [10.075, 6.261, 20.03], [8.693, 3.334, 17.751], [6.301, 2.19, 16.261], [4.887, 5.94, 18.126], [8.371, 4.988, 21.657], [8.373, 3.733, 23.239], [8.372, 0.722, 18.148], [10.123, 2.585, 23.664], [3.122, 7.832, 23.662], [4.873, 2.262, 21.849], [10.123, 7.836, 23.663], [8.902, 9.53, 14.515], [4.924, 8.476, 18.042], [7.839, 4.32, 15.137], [8.371, 10.238, 21.651], [9.522, 6.806, 15.417], [10.172, 0.798, 19.976], [5.109, 0.567, 17.896], [3.238, 0.935, 19.924], [8.372, 7.512, 21.848], [2.928, 6.127, 19.859], [6.664, 6.096, 20.004], [6.711, 2.029, 18.282], [3.186, 8.881, 19.74], [2.963, 3.65, 19.757], [10.153, 1.93, 18.23], [6.622, 1.147, 22.139], [10.225, 8.757, 19.952], [1.332, 3.258, 17.986], [10.122, 10.276, 23.605], [1.374, 8.983, 23.236], [4.872, 10.235, 21.654], [1.374, 2.264, 21.848], [8.486, 9.822, 19.588], [1.191, 4.72, 19.492], [4.874, 4.986, 21.654], [6.624, 2.583, 23.665], [6.624, 10.274, 23.61], [4.873, 8.981, 23.238], [3.329, 2.074, 16.504], [8.373, 2.264, 21.848], [3.122, 1.147, 22.14], [3.28, 7.374, 18.276], [1.372, 7.513, 21.847], [4.987, 9.916, 19.544], [10.122, 6.398, 22.14], [4.874, 3.732, 23.237], [0.419, 0.732, 14.719], [6.373, 10.012, 15.306], [2.667, 4.079, 14.389], [1.241, 8.091, 18.27], [6.77, 3.552, 19.66], [10.16, 8.185, 14.398], [0.956, 9.34, 15.045], [5.154, 4.798, 15.142], [3.302, 7.026, 16.232], [10.131, 1.435, 16.192], [4.83, 7.718, 13.682], [1.916, 1.598, 14.552], [7.265, 10.418, 13.714], [3.08, 2.677, 14.89], [2.968, 2.198, 18.365], [6.198, 3.597, 12.8], [6.356, 3.383, 14.702], [3.694, 9.844, 14.781], [1.478, 0.715, 18.105], [3.099, 9.074, 12.199], [4.83, 6.648, 15.288], [4.451, 1.262, 13.006], [5.323, 10.348, 12.882], [7.591, 5.471, 11.664], [0.143, 4.25, 15.07]]}, "run_times": ["melt and quench of 2 cells with the learned potential PET-MAD, 64 runs (169 atoms): 3,645 to 6,798 s each on 4 vCPUs (AMD EPYC).", "r²SCAN relaxation, 128 runs (169 atoms): 113 to 1,267 s each on 16 vCPUs (AMD EPYC, Intel Xeon).", "HSE06 single point, 4 runs (169 atoms): 490 to 841 s each on 16 vCPUs (AMD EPYC, Intel Xeon)."]}